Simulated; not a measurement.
{"formula": "YCo2RhSi2", "space_group": "Imma", "property": "surface energy and work function", "of": {"face": "(0 1 1)", "termination": "half a plane of Co, with Y at 0.15 Å beneath it as cut"}, "method": {"name": "r²SCAN on a slab", "program": "dft", "known_error": "In our r²SCAN tests, work functions were 0.2 eV too low on average and up to 0.7 (37 faces of 16 crystals), and five elements' mean surface energies within 21% of measurement; compounds' are untested."}, "notes": ["The slab has no spin, so any moment that Co would take up at the face is left out.", "The surface stress is rough: in our test on one face of a metal, it went from 0.8 to 1.9 N/m with the mesh and the thickness.", "The cut leaves half of one plane on each side, and a face that ends in a whole plane can have very different values.", "The slab is bare and stoichiometric. A learned potential (PET-OMat) chose its cut and starting positions, from which r²SCAN relaxed it. A reconstruction may have been missed, and no other thickness was tried.", "The remaining notes are on the crystal's structure and ground state.", "r²SCAN puts the magnetic metals Cr, Fe and Co too low in energy beside many of their compounds, so one that has been made can seem unstable, most of all where that element is among its competing phases."], "structure": {"cell": {"a": 6.854, "b": 9.418, "c": 5.237}, "sites": [["Y", "4e", 0, 0.25, 0.7184], ["Co", "8f", 0.2799, 0, 0], ["Rh", "4c", 0.25, 0.25, 0.25], ["Si", "8h", 0, 0.0687, 0.2022]], "relaxed_in": "r²SCAN", "starting_structure": "a calculated one, made by putting other elements into a structure from the Materials Project or the Crystallography Open Database and relaxing it with the learned potential PET-OMat", "slab": {"atoms": 72, "thickness_A": 13.7, "surface_cell": {"a": 6.85, "b": 10.78, "gamma": 90.0}}}, "values": {"surface_energy_J_per_m2": 2.55, "work_function_eV": 3.1, "tensile_surface_stress_averaged_over_directions_N_per_m": 1.4, "outer_atoms_move_out_from_slab_middle_A": {"Co": -0.08}}, "ground_state": {"method": "r²SCAN", "program": "dft", "energy_above_hull_meV_per_atom": 19, "magnetic_order": "none"}, "notes_on_the_results": {"notes": ["The cut breaks 21.7 Y–Co (3.02 to 3.38 Å), 16.2 Y–Si (3.03 to 3.06 Å), 10.8 Co–Si (2.26 to 2.28 Å), 10.8 Y–Rh (3.27 Å), 5.4 Co–Co (2.65 Å), 5.4 Co–Rh (2.70 Å), 5.4 Y–Y (3.44 Å) and 2.7 Si–Si (2.48 Å) bonds per nm², for the two new faces together.", "Another cut of this face gives 2.44 J/m², as the mean of its two sides."]}, "run_times": {"this_property": ["The learned potential PET-OMat, first guess at the structure, which DFT may not use (12 atoms): 9 s on 4 vCPUs (Intel Xeon).", "The learned potential PET-OMat, screening and relaxations of candidate slabs, 3 runs (at most 112 atoms): from 35 s (1 face) to 6.0 min (12 faces) on 16 vCPUs, summing to 7.8 min.", "r²SCAN relaxation in a fixed cell, 5 runs (cell with vacuum): from 74 s (36 atoms, 42 k-points, 4 steps) to 3.1 min (72 atoms, 24 k-points, 6 steps) on 16 vCPUs (Intel Xeon), summing to 9.4 min.", "r²SCAN single point, 10 runs: from 48 s (12 atoms, 1,188 k-points) to 3.4 min (72 atoms, 48 k-points, cell with vacuum) on 16 vCPUs (Intel Xeon), summing to 18 min.", "Together these used 9.4 vCPU-hours.", "These runs were for 5 cuts of its faces together."]}}